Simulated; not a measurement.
{"formula": "Ca4AgAu5", "space_group": "P4/mmm", "property": "electric field gradients and quadrupole couplings", "method": {"name": "r²SCAN", "program": "dft", "known_error": "These runs use's own PAW data, which differ from the ground state's."}, "notes": ["The gradients are for atoms at rest. Vzz is the tensor's principal value of largest size. A coupling is the size of eQVzz/h, for the isotope's tabulated quadrupole moment Q (Stone, IAEA, INDC(NDS)-0833, 2021). A site's number counts its element's sites in the structure's order.", "Spin–orbit coupling is left out, which can move the gradients at and beside Au. In our tests it moved some heavy elements' by next to nothing, and Bi's in Bi₂Se₃ by over half."], "caution": "Some of these results are doubtful; see the notes after them.", "structure": {"cell": {"a": 3.609, "c": 17.058}, "sites": [["Ca", "2g", 0, 0, 0.1822], ["Ca", "2g", 0, 0, 0.3944], ["Ag", "1a", 0, 0, 0], ["Au", "1d", 0.5, 0.5, 0.5], ["Au", "2h", 0.5, 0.5, 0.084], ["Au", "2h", 0.5, 0.5, 0.2882]], "relaxed_in": "r²SCAN", "starting_structure": "a calculated one from the Alexandria database"}, "values": {"sites": {"Ca1": {"Vzz_1e21_V_per_m2": 0.17, "asymmetry": 0.0, "isotope": "43Ca", "quadrupole_coupling_size_MHz": 0.171, "highest_NQR_line_MHz": 0.037}, "Ca2": {"Vzz_1e21_V_per_m2": -0.57, "asymmetry": 0.0, "isotope": "43Ca", "quadrupole_coupling_size_MHz": 0.558, "highest_NQR_line_MHz": 0.12}, "Ag": {"Vzz_1e21_V_per_m2": 6.19, "asymmetry": 0.0}, "Au1": {"Vzz_1e21_V_per_m2": 8.3, "asymmetry": 0.0, "Vzz_axis": "along c", "isotope": "197Au", "quadrupole_coupling_size_MHz": 110, "highest_NQR_line_MHz": 54.9}, "Au2": {"Vzz_1e21_V_per_m2": -5.86, "asymmetry": 0.0, "Vzz_axis": "along c (towards a neighbouring Au)", "isotope": "197Au", "quadrupole_coupling_size_MHz": 77.5, "highest_NQR_line_MHz": 38.7}, "Au3": {"Vzz_1e21_V_per_m2": 0.72, "asymmetry": 0.0, "Vzz_axis": "along c (towards a neighbouring Au)", "isotope": "197Au", "quadrupole_coupling_size_MHz": 9.49, "highest_NQR_line_MHz": 4.75}}}, "ground_state": {"method": "r²SCAN", "program": "dft", "energy_above_hull_meV_per_atom": 55, "magnetic_order": "none"}, "notes_on_the_results": {"notes": ["At Au3, a coarser mesh of k-points changes the gradient by 20%.", "By Löwdin's projections in the DFT code, Au1's d orbitals hold 9.71 electrons, and dxy + dx²−y² − (dxz + dyz)/2 − dz² is 0.00, with z along the axis of Vzz; Au2's d orbitals hold 9.74 electrons, and dxy + dx²−y² − (dxz + dyz)/2 − dz² is +0.02, with z along the axis of Vzz; Au3's d orbitals hold 9.71 electrons, and dxy + dx²−y² − (dxz + dyz)/2 − dz² is 0.00, with z along the axis of Vzz. These counts move charge from anions to cations, so they compare only between sites with like neighbours, and to about 0.03 electron. A positive imbalance makes Vzz more positive, but uneven p orbitals, which aren't counted, often outweigh it.", "The gradient at Au1, Au2 and Au3 is less sure than the known error says. Those of linear gold(I) were 11 to 38% too small, and those of square-planar gold(III) up to 1.9 mm/s off, most of all where the measured one is near zero.", "At Ca1, Ca2 and Ag, a coarser mesh of k-points may change the gradient by up to a quarter, or by 0.04 × 10²¹ V/m² where it is small."]}, "run_times": {"this_property": ["r²SCAN single point with electric field gradients (10 atoms, 1,944 k-points): 3.5 min on 4 vCPUs (Intel Xeon).", "r²SCAN single point with electric field gradients on a coarser k-mesh as a check (10 atoms, 900 k-points): 86 s on 4 vCPUs (Intel Xeon).", "r²SCAN single point (10 atoms, 392 k-points): 27 s on 4 vCPUs (AMD EPYC).", "Together these used 22 vCPU-minutes."]}}